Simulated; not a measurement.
{"formula": "CaInAlF6", "space_group": "P312", "property": "elastic stiffness", "method": {"name": "r²SCAN, from the stresses under strains of about 1% with the atoms relaxed, at 0 K", "program": "dft", "known_error": "In our tests of r²SCAN on semiconductors and insulators without moments, the bulk modulus was typically 6% from the measured one (167 crystals), and the shear modulus 4%, mostly too high (57)."}, "notes": ["The constants are the independent ones, in Voigt's notation, with x along a and y in the plane of a and b.", "The first three moduli are a polycrystal's, as Hill's means of Reuss's and Voigt's bounds, and they give the sound speeds and the Debye temperature. The hydrostatic bulk modulus is a single crystal's, in the limit of zero pressure. The minimum conductivity is Cahill's estimate of what vibrations alone would carry in the same solid fully disordered, at high temperature, and isn't the crystal's.", "An elastically stable crystal can still have unstable vibrations.", "The remaining notes are on the crystal's structure and ground state.", "The gap of a halide in r²SCAN is typically 25 to 35% too narrow, by our tests."], "caution": "Some of these results are doubtful; see the notes after them.", "structure": {"cell": {"a": 5.573, "c": 5.645}, "sites": [["Ca", "1a", 0, 0, 0], ["In", "1d", "1/3", "2/3", 0.5], ["Al", "1e", "2/3", "1/3", 0], ["F", "6l", 0.3904, 0.0725, 0.8172]], "relaxed_in": "r²SCAN", "starting_structure": "a calculated one from the Alexandria database"}, "values": {"bulk_modulus_GPa": 35.4, "shear_modulus_GPa": 8.8, "young_modulus_GPa": 24.4, "poisson_ratio": 0.39, "elastically_stable": true, "elastic_constants_GPa": {"C11": 71.6, "C12": 56.4, "C13": 22.5, "C33": 30.1, "C44": 9.2, "C15": 3.2}, "density_g_per_cm3": 3.24, "hydrostatic_bulk_modulus_GPa": 28.9, "bulk_modulus_bounds_GPa": [28.9, 41.8], "shear_modulus_bounds_GPa": [7.6, 10.0], "universal_anisotropy_index": 2.0, "bulk_over_shear_modulus": 4.02, "young_moduli_along_x_y_z_GPa": [22.8, 22.8, 22.2], "linear_compressibilities_along_x_y_z_per_TPa": [2.68, 2.68, 29.2], "longitudinal_sound_speed_km_per_s": 3.81, "transverse_sound_speed_km_per_s": 1.65, "mean_sound_speed_km_per_s": 1.86, "debye_temperature_K": 216, "minimum_lattice_thermal_conductivity_W_per_m_K": 0.6}, "ground_state": {"method": "r²SCAN", "program": "dft", "energy_above_hull_meV_per_atom": 85, "magnetic_order": "none"}, "notes_on_the_results": {"notes": ["The crystal is so anisotropic that its polycrystal's bulk modulus, and what follows from that, is only a rough guide."]}, "run_times": {"this_property": ["r²SCAN relaxation in a fixed cell for the elastic constants, 4 runs (9 atoms, 150 k-points): from 11 s to 15 s (both of those: 5 steps) on 16 vCPUs (AMD EPYC), summing to 51 s.", "r²SCAN relaxation in a fixed cell for the elastic constants (9 atoms, 150 k-points, 1 step): 10 s on 4 vCPUs (AMD EPYC).", "Together these used 14 vCPU-minutes."]}}